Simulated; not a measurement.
{"formula": "KPr(SeO4)2", "space_group": "P2_1/c", "property": "electric field gradients and quadrupole couplings", "method": {"name": "r²SCAN", "program": "our DFT code", "known_error": "In our tests on 74 crystals, 83 quadrupole couplings of various elements lay typically 10% from the measured ones, and within 25% four times in five, though small ones can be far off."}, "notes": ["The gradients are for atoms at rest. Vzz is the tensor's principal value of largest size. A coupling is the size of eQVzz/h, for the isotope's tabulated quadrupole moment Q (Stone, IAEA, INDC(NDS)-0833, 2021). A site's number counts its element's sites in the structure's order.", "Any hyperfine field from the 4f moments of Pr is left out.", "The remaining notes are on the crystal's structure and ground state.", "Pr is calculated as trivalent, with its 4f electrons held in the core, so their moment and levels are left out. Its PAW file is pslibrary's, regenerated with an added f projector that was set by agreement with VASP.", "Pr's filled 4f level can really lie above the anions' bands, and narrow the gap greatly.", "The gap in r²SCAN is usually too narrow, unless a real 4f level lies inside it."], "caution": "Some of these results are doubtful; see the notes after them.", "values": {"sites": {"K": {"Vzz_1e21_V_per_m2": 0.93, "asymmetry": 0.96, "Vzz_axis": "at 80° to its shortest bond (to O)", "isotope": "39K", "quadrupole_coupling_size_MHz": 1.35, "highest_NQR_line_MHz": 0.774}, "Pr": {"Vzz_1e21_V_per_m2": null}, "Se1": {"Vzz_1e21_V_per_m2": 6.06, "asymmetry": 1.0}, "Se2": {"Vzz_1e21_V_per_m2": -6.08, "asymmetry": 0.45}, "O1": {"Vzz_1e21_V_per_m2": 18.1, "asymmetry": 0.08, "isotope": "17O", "quadrupole_coupling_size_MHz": 11.2, "highest_NQR_line_MHz": 3.36}, "O2": {"Vzz_1e21_V_per_m2": 18.2, "asymmetry": 0.06, "isotope": "17O", "quadrupole_coupling_size_MHz": 11.3, "highest_NQR_line_MHz": 3.37}, "O3": {"Vzz_1e21_V_per_m2": 17.0, "asymmetry": 0.07, "isotope": "17O", "quadrupole_coupling_size_MHz": 10.5, "highest_NQR_line_MHz": 3.15}, "O4": {"Vzz_1e21_V_per_m2": 16.9, "asymmetry": 0.19, "isotope": "17O", "quadrupole_coupling_size_MHz": 10.5, "highest_NQR_line_MHz": 3.12}, "O5": {"Vzz_1e21_V_per_m2": 16.3, "asymmetry": 0.16, "isotope": "17O", "quadrupole_coupling_size_MHz": 10.1, "highest_NQR_line_MHz": 3.02}, "O6": {"Vzz_1e21_V_per_m2": 15.4, "asymmetry": 0.17, "isotope": "17O", "quadrupole_coupling_size_MHz": 9.55, "highest_NQR_line_MHz": 2.85}, "O7": {"Vzz_1e21_V_per_m2": 17.5, "asymmetry": 0.08, "isotope": "17O", "quadrupole_coupling_size_MHz": 10.8, "highest_NQR_line_MHz": 3.25}, "O8": {"Vzz_1e21_V_per_m2": 16.3, "asymmetry": 0.16, "isotope": "17O", "quadrupole_coupling_size_MHz": 10.1, "highest_NQR_line_MHz": 3.02}}}, "structure": {"cell": {"a": 8.755, "b": 7.396, "c": 11.131, "beta": 91.66}, "sites": [["K", "4e", 0.066, 0.1439, 0.3414], ["Pr", "4e", 0.4421, 0.6662, 0.652], ["Se", "4e", 0.2162, 0.6581, 0.4102], ["Se", "4e", 0.3075, 0.1636, 0.6078], ["O", "4e", 0.0871, 0.5166, 0.3646], ["O", "4e", 0.1238, 0.1465, 0.6027], ["O", "4e", 0.1916, 0.7463, 0.0423], ["O", "4e", 0.2468, 0.6839, 0.8088], ["O", "4e", 0.3608, 0.1601, 0.1937], ["O", "4e", 0.3813, 0.5521, 0.443], ["O", "4e", 0.3749, 0.168, 0.4721], ["O", "4e", 0.3969, 0.5001, 0.1859]], "relaxed_in": "r²SCAN", "starting_structure": "a measured one from the Crystallography Open Database"}, "ground_state": {"method": "r²SCAN", "program": "our DFT code", "energy_above_hull_meV_per_atom": 0, "magnetic_order_without_4f_moments": "none"}, "notes_on_the_results": {"notes": ["In 10²¹ V/m², Vzz comes out as −8.03 (asymmetry 0.93) at Pr. That isn't given as a value, since the 4f electrons are frozen as a round shell, which leaves out their own gradient.", "Where the asymmetry is near 1, Vzz's sign and axis say little."]}, "run_times": {"this_property": ["Our DFT code, r²SCAN single point with electric field gradients (48 atoms, 60 k-points): 38 s on 16 vCPUs (AMD EPYC)."]}}